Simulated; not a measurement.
{"formula": "RuRh2IrGa4", "space_group": "R-3m", "property": "plasma frequency and Fermi velocity", "method": {"name": "r²SCAN", "program": "The DFT code and BoltzTraP2 26.3.1", "known_error": "In our tests on 28 metals, its plasma frequencies missed the measured ones by 13% in the median and were mostly too high, most of all in the magnets Fe and FeSn, at 1.7 and 2.6 times the measured."}, "notes": ["BoltzTraP2 interpolated the bands from 512 irreducible k-points. The sums over the Fermi surface are at 300 K, without spin–orbit coupling. The plasma frequency is Drude's, unscreened. All electrons are taken to have one mean free path λ, which isn't calculated. Correlations that make electrons heavier are left out."], "values": {"plasma_frequency_eV": 5.05, "rms_fermi_velocity_1e5_m_per_s": 8.6, "resistivity_times_mean_free_path_1e-16_ohm_m2": 18.0, "lowest_plasma_frequency_eV": 4.81, "highest_plasma_frequency_eV": 5.16, "resistivity_times_mean_free_path_along_best_axis_1e-16_ohm_m2": 17.3, "resistivity_times_mean_free_path_along_worst_axis_1e-16_ohm_m2": 19.5}, "structure": {"cell": {"a": 4.246, "c": 20.821}, "sites": [["Ru", "3a", 0, 0, 0], ["Rh", "6c", 0, 0, 0.2489], ["Ir", "3b", 0, 0, 0.5], ["Ga", "6c", 0, 0, 0.1237], ["Ga", "6c", 0, 0, 0.3738]], "relaxed_in": "r²SCAN", "starting_structure": "a calculated one from the Alexandria database"}, "ground_state": {"method": "r²SCAN", "program": "dft", "energy_above_hull_meV_per_atom": 3, "magnetic_order": "none"}, "notes_on_the_results": {"notes": ["The plasma frequency is 5.16 eV in the ab plane and 4.81 along c, with a root mean square of 5.05. On their own k-mesh, these sums have 0.18 states per eV and atom at the Fermi level.", "The resistivity times λ is 17.3 × 10⁻¹⁶ Ω m² in the ab plane and 19.5 along c, with a harmonic mean of 18.0."]}, "run_times": {"this_property": ["r²SCAN single point with band energies (8 atoms, 500 k-points, bands at 98 k-points): 15 s on 4 vCPUs (AMD EPYC).", "r²SCAN single point with band energies, 4 runs (8 atoms, 500 k-points): from 10 s (bands at 213 k-points) to 16 s (bands at 320 k-points) on 16 vCPUs (AMD EPYC), summing to 48 s.", "BoltzTraP2, band interpolation and Boltzmann transport, 3 runs (8 atoms, 4 bands): from 7 s (98 irreducible k-points) to 13 s (512 irreducible k-points) on 4 vCPUs (AMD EPYC), summing to 28 s.", "Together these used 16 vCPU-minutes."]}}